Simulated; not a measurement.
{"formula": "Na2Np2HfS6", "space_group": "C2/m", "property": "magnetic ground state among collinear orders", "method": {"name": "r²SCAN", "program": "dft", "known_error": "On compounds of Ce, Yb and the actinides in our tests, it told rightly whether a magnet has a net moment or is an antiferromagnet in 29 of 41, and gave moments to 30 of 43 that have no magnetic order."}, "notes": ["The moments are spins alone, and a site's is that within a sphere whose radius is about 0.4 of its atom's shortest bond.", "The values with spin–orbit coupling rest on a further run, with no atom moved and the spins started along c. All the others leave it out. A small change in an actinide's spin doesn't show that the coupling matters little.", "A partly filled 5f shell has several states in r²SCAN, and a calculation can end in one that is up to 0.1 eV per atom above the lowest, with another gap and another ranking of the magnetic orders.", "The moments on neptunium are the spins alone, without the orbital moment, which opposes the spin and is usually as large or larger. The real moments on neptunium, and their order, may be quite different, or they may vanish.", "r²SCAN puts the filled 5f levels of neptunium too high and the empty ones too low, so the real gap may be much wider than r²SCAN's.", "The ground state's two gaps alone don't show whether spin–orbit coupling has inverted the bands.", "With spin–orbit coupling a gap in r²SCAN is usually too narrow, unless the bands are inverted, so it needn't be nearer the real one than the gap without."], "caution": "Some of these results are doubtful; see the notes after them.", "structure": {"cell": {"a": 6.944, "b": 11.815, "c": 7.015, "beta": 108.91}, "sites": [["Na", "4g", 0, 0.1685, 0], ["Np", "4h", 0, 0.3351, 0.5], ["Hf", "2c", 0, 0, 0.5], ["S", "4i", 0.2294, 0, 0.2791], ["S", "8j", 0.2267, 0.1563, 0.7204]], "relaxed_in": "r²SCAN", "starting_structure": "a calculated one from the Alexandria database"}, "values": {"magnetic_order": "ferromagnetic", "net_moment_μB_per_formula_unit": 8.0, "magnetisation_T": 0.34, "site_moments_μB": {"Np": 3.59, "Hf": 0.06}, "with_spin_orbit": {"sizes_of_spin_moments_μB": {"Np": 3.47}, "net_spin_moment_μB_per_formula_unit": 7.75}, "without_it_on_the_same_k_points": {"sizes_of_spin_moments_μB": {"Np": 3.59}, "net_spin_moment_μB_per_formula_unit": 8.0}}, "ground_state": {"method": "r²SCAN", "program": "dft", "energy_above_hull_meV_per_atom": 43}, "notes_on_the_results": {"notes": ["By their coarse meshes of k-points, the list's energies can be several meV off.", "This is the lowest state found from 13 collinear starts. The list's distances and energies, per Np, are from rougher runs with fewer k-points, on the structure relaxed from parallel spins. With the full k-points, and relaxed only where that promised a gain, the best other state lies 6.7 meV per Np higher. The list leaves out further states, from +38 up."]}}